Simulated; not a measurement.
{"formula": "CeHf3O8", "space_group": "P-1", "property": "point defect", "of": {"defect": "Hf vacancy", "site": ["Hf", "2i", 0.2333, 0.7095, 0.9865]}, "method": {"name": "HSE06 supercell at one k-point, with the atoms held where r²SCAN left them after a search in PBEsol, and corrected for its size", "program": "VASP 6.6.1, with our DFT code for the band gap and the permittivities, and pydefect 0.10.1 for the correction", "known_error": "This sort of defect wasn't checked systematically, but donors' levels deeper than 0.1 eV were 0.3 eV from measured ones on average, and anion vacancies' 0.5 eV."}, "notes": ["Only the nearest neighbours are listed, so longer bonds may be left out.", "The remaining notes are on the crystal's structure and ground state.", "The gap in r²SCAN is typically 20 to 30% too narrow, by our tests."], "caution": "Some of these results are doubtful; see the notes after them.", "structure": {"cell": {"a": 5.239, "b": 5.429, "c": 10.404, "alpha": 89.47, "beta": 88.98, "gamma": 82.34}, "sites": [["Ce", "2i", 0.2369, 0.2131, 0.2633], ["Hf", "2i", 0.2225, 0.7101, 0.4822], ["Hf", "2i", 0.2289, 0.2222, 0.7698], ["Hf", "2i", 0.2333, 0.7095, 0.9865], ["O", "2i", 0.0119, 0.4838, 0.1216], ["O", "2i", 0.0455, 0.9601, 0.1212], ["O", "2i", 0.0505, 0.465, 0.6238], ["O", "2i", 0.065, 0.9808, 0.6203], ["O", "2i", 0.4281, 0.9067, 0.8629], ["O", "2i", 0.4434, 0.8539, 0.3464], ["O", "2i", 0.4483, 0.3687, 0.4094], ["O", "2i", 0.4683, 0.3985, 0.8906]], "relaxed_in": "r²SCAN", "starting_structure": "an ordered model of a disordered alloy, made by putting other elements into a structure from the Materials Project or the Crystallography Open Database and relaxing it with the learned potential PET-OMat"}, "values": {"host_band_gap_eV": 3.92, "stable_charges": [2, 1, 0, -1, -4], "further_charges_may_be_stable": true, "transition_levels": [{"charges": "+2/+1", "above_valence_band_eV": 0.83, "below_conduction_band_eV": 3.09}, {"charges": "+1/0", "above_valence_band_eV": 1.3, "below_conduction_band_eV": 2.62}, {"charges": "0/-1", "above_valence_band_eV": 1.77, "below_conduction_band_eV": 2.15}, {"charges": "-1/-4", "above_valence_band_eV": 1.94, "below_conduction_band_eV": 1.99}]}, "ground_state": {"method": "r²SCAN", "program": "our DFT code", "energy_above_hull_meV_per_atom": 62, "magnetic_order": "none"}, "notes_on_the_results": {"notes": ["Charges from +2 to −4 were calculated, in a supercell of 96 atoms whose images lie 10.9 Å apart. There, at one mean-value k-point, away from Γ, VASP relaxed 72 defect structures with PBEsol, and then, with r²SCAN, the best at each charge that the defect held. A relaxation stops, often at its first step in the second functional, once it is predicted to gain under 4 meV more in the first or 8 meV in the second, and that gain is counted. One that runs out of steps may have up to 50 meV left. The size correction (after Kumagai and Oba) uses a static permittivity of 20 to 31 by axis. Of three sites it is on the one that is lowest at a charge of −4, by 0.13 and 0.35 eV in PBEsol. Its other charges were started only there, and on another site its levels may differ.", "VASP then ran HSE06 on eight of the defect's structures and on the perfect cell, with the atoms held. Those are the states that were stable in r²SCAN or might become so, and the hybrid hasn't tested any other charge. The valence-band top is the perfect cell's highest level, moved by r²SCAN's step from its k-point to the true top, and the gap of 3.9 eV is HSE06's by our DFT code. These values leave out spin–orbit coupling, which narrows the ground state's gap by 0.09 eV.", "As the Fermi level rises through the gap, the defect's charge seems to go from +2 to +1, then 0, then −1, then −4. (+2/+1) lies 0.83 eV above the valence-band top and 3.09 eV below the conduction-band bottom. (+1/0) lies 1.30 eV above the valence-band top and 2.62 eV below the conduction-band bottom. (0/−1) lies 1.77 eV above the valence-band top and 2.15 eV below the conduction-band bottom. (−1/−4) lies 1.94 eV above the valence-band top and 1.99 eV below the conduction-band bottom. It takes more than one electron at once (negative U), and there the charge −2 lies 0.06 eV higher and −3 lies 0.35 eV higher.", "Counting from the valence-band top, the study from r²SCAN's energies, in the same gap, has (+2/+1) at 0.47 eV; (+1/0) at 1.42 eV; (0/−1) at 1.67 eV; (−1/−4) at 1.77 eV.", "At a charge of −4, its 7 nearest O (at first 2.01 to 2.43 Å away) move by 0.1 to 0.5 Å outwards. At a charge of −1, with one unpaired electron and 91% of the atoms' spin on two O, one O atom nearby moves 1.4 Å, and then has 1 O at 1.35 Å. At a charge of 0, one O atom nearby moves 1.9 Å, into the empty site, and then has 2 O at 1.43 to 1.48 Å. At a charge of +1, with one unpaired electron and 77% of the atoms' spin on two O, one O atom nearby moves 2.0 Å, into the empty site, and then has 2 O at 1.36 Å, while one other O atom moves 1.0 Å towards the site. At a charge of +2, one O atom nearby moves 1.8 Å, and then has 2 O at 1.45 Å, while one other O atom moves 1.5 Å, and 5 atoms have between them formed 3 O–O bonds of 1.44 Å.", "At a charge of +1, HSE06 leaves a force of 1.5 eV/Å, net of any in the perfect cell, on an atom, so that state might gain up to some tenths of an eV by relaxing.", "At a charge of −2 at least one starting structure didn't settle, or rearranged the whole cell, and is left out. At a charge of −2 or above, the vacancy's holes can bond the anions around it in many ways. So further starting structures brought those anions together, or moved one towards the empty site. The most promising new structures, if any, were also relaxed in r²SCAN, and count where it finds them clearly lower. A still lower one isn't ruled out. Much of the conduction-band bottom lies on Ce, whose 4f levels r²SCAN misplaces, so the defect's levels are less sure than usual.", "The study in r²SCAN has these doubts, which the hybrid hasn't tested. With the Fermi level at the valence-band top, Ce on Hf's site and a distant vacancy of Ce together cost 2.7 eV less, so there this vacancy may turn into such a pair. A separate search, for the crystal's neutral vacancies, which our DFT code relaxed from a learned potential's guesses, found this defect lower, with a formation energy at the valence-band top of 5.18 eV at a charge of 0, though perhaps on another site. So a stable charge or a level may be missing or wrong here.", "In the study in r²SCAN, the last hole at a charge of +2 is bound hardly more deeply, if at all, than one that traps itself in the perfect crystal, which gains 0.51 eV with its self-interaction avoided. So it may belong or pass to the host, and that charge may not be stable. HSE06 often makes so wide a gap too narrow, by a few tenths of an eV or, in the widest, by over 2 eV, so levels may lie further from one edge or both than is given, and one just inside the true gap may be missed."]}, "run_times": {"this_property": ["Our DFT code, r²SCAN single point (24 atoms, 40 k-points): 22 s on 4 vCPUs (AMD EPYC 9R45).", "Our DFT code, HSE06 single point with band energies (24 atoms, 50 k-points, bands at 3 k-points): 9.1 min on 16 vCPUs (AMD EPYC).", "Our DFT code, r²SCAN single point with band energies (24 atoms, 64 k-points, bands at 4 k-points): 18 s on 16 vCPUs (AMD EPYC).", "Our DFT code, r²SCAN DFPT Γ-point phonons, permittivity and Born charges with their ground state (24 atoms, 50 k-points, 72-point k-mesh for the field's response in a reduced basis): 28 min on 16 vCPUs (AMD EPYC).", "pydefect, finite-size charge corrections, 75 runs: 2 to 4 s each on 4 vCPUs, summing to 3.0 min.", "Its runs, timed or not, include those on the perfect crystal, and the semilocal search for the defect's structures."]}}